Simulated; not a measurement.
{"formula": "As2OS2", "space_group": "P1", "property": "relaxed structure and formation energy", "method": {"name": "r²SCAN+rVV10", "program": "our DFT code", "known_error": "On layered crystals in our tests, it missed measured formation enthalpies by 0.08 eV per atom and volumes by 1.9% on average. Its competing phases and elements may have used any of our builds. Put on one zero, their energies agreed within 0.13 meV per atom in nine of ten, but about one magnetic run in fifty ended in another state."}, "notes": ["The hull is built from a list of measured and predicted phases of these elements, in the same method. Most of those were relaxed by a learned potential and then loosely by DFT, which in a few left the potential's cell as it was.", "A label such as As1 counts that element's sites, in the structure's order.", "The gap in r²SCAN+rVV10 is typically 20 to 30% too narrow, by our tests."], "caution": "Some of these results are doubtful; see the notes after them.", "structure": {"cell": {"a": 4.366, "b": 5.495, "c": 9.51, "alpha": 64.83, "beta": 88.56, "gamma": 90.78}, "sites": [["As", "1a", 0, 0, 0], ["As", "1a", 0.0965, 0.1688, 0.4786], ["As", "1a", 0.6151, 0.3401, 0.215], ["As", "1a", 0.7988, 0.5123, 0.6938], ["O", "1a", 0.2179, 0.308, 0.2747], ["O", "1a", 0.7067, 0.206, 0.4188], ["S", "1a", 0.109, 0.4476, 0.9024], ["S", "1a", 0.168, 0.5624, 0.5065], ["S", "1a", 0.6249, 0.9457, 0.1869], ["S", "1a", 0.6912, 0.063, 0.7906]], "relaxed_in": "r²SCAN+rVV10", "before_relaxation": {"source": "a calculated one from the Alexandria database", "space_group": "P1", "cell": {"a": 4.515, "b": 5.669, "c": 9.716, "alpha": 77.23, "beta": 87.2, "gamma": 85.93}, "sites": [["As", "1a", 0, 0, 0], ["As", "1a", 0.0874, 0.1426, 0.5041], ["As", "1a", 0.6024, 0.2869, 0.2646], ["As", "1a", 0.7467, 0.453, 0.7575], ["O", "1a", 0.2099, 0.2629, 0.3189], ["O", "1a", 0.7039, 0.1608, 0.4494], ["S", "1a", 0.0438, 0.4134, 0.9539], ["S", "1a", 0.0941, 0.5116, 0.5743], ["S", "1a", 0.642, 0.9331, 0.1807], ["S", "1a", 0.7042, 0.0368, 0.803]]}}, "values": {"formation_energy_eV_per_atom": -0.496, "energy_above_hull_meV_per_atom": 52, "cohesive_energy_eV_per_atom": 3.52, "band_gap_eV": 1.24, "gap_is_direct": false, "least_direct_gap_eV": 1.41, "density_g_per_cm3": 3.7, "volume_Å3_per_atom": 20.63, "magnetic_order": "none", "dimensions_of_bonding": 2, "is_polar": true, "nearest_neighbours_Å": {"As–O": 1.79, "As–S": 2.27}, "neighbours": {"As1 and As4": "3 S at 2.27 to 2.34 Å [AsS₃ trigonal pyramid]", "As2 and As3": "2 O at 1.79 to 1.82 Å (88° apart) and 1 S at 2.29 to 2.31 Å [AsO₂S trigonal pyramid]", "O1 and O2": "2 As at 1.79 to 1.82 Å (121 to 122° apart)", "S1, S2, S3 and S4": "2 As at 2.27 to 2.34 Å (89 to 107° apart)"}, "lowest_mixture_of_other_formulas": [{"formula": "As2S3", "space_group": "P2_1/c", "share_of_atoms": 0.667, "formation_energy_eV_per_atom": -0.172, "structure_is_from": "the Materials Project"}, {"formula": "As2O3", "space_group": "P2_1/c", "share_of_atoms": 0.333, "formation_energy_eV_per_atom": -1.299, "structure_is_from": "the Materials Project"}], "energy_above_that_mixture_meV_per_atom": 52}, "repeats": [{"of": "relaxation and ground state", "report": ["VASP relaxed As₂OS₂ again in r²SCAN+rVV10, from our DFT code's structure but with its own starting spins, with VASP's own PAW files and energies of the elements. Our DFT code's values are in brackets.", "It has space group P1, with a = 4.357 Å (4.366 Å), b = 5.490 Å (5.495 Å), c = 9.512 Å (9.510 Å), α = 64.73° (64.83°), β = 88.57° (88.56°), γ = 90.65° (90.78°), and no atom shifted by more than 0.010 Å within the cell.", "Formation energy: −0.495 eV per atom (−0.496).", "Volume: 20.56 Å³ per atom (20.63).", "Gap: 1.24 eV (1.24)."], "run_times": {"this_calculation": ["The learned potential PET-OMat, finite-difference Hessian to precondition DFT's relaxation, 2 runs (10 atoms): 13 to 16 s each on 4 vCPUs (AMD EPYC)."]}}], "notes_on_the_results": {"notes": ["DFT reaches this structure both by itself and after a learned potential has taken the relaxation's first steps. No distortion of lower symmetry was looked for, except any that an order of spins or orbitals brings, so the crystal may be unstable against one.", "The crystal's relaxation moved far from the starting structure.", "Through their 3 S, As1 and As4 each share an edge with 1 As, and a corner with 1 As (As–S–As 101 to 107°). Through their 2 O and 1 S, As2 and As3 each share corners with 3 As (As–O/S–As 101 to 122°).", "The strongest bonds, judged by their lengths, form layers, and the shortest contact between those is As–S at 3.22 Å.", "The formation energy is relative to grey As, O₂ molecules and orthorhombic S₈.", "Another structure of this formula, one built by analogy with a form of Sb₂OS₂, in space group P-1, lies 14 meV per atom above the crystal.", "No moments survive from a start with parallel spins.", "The band gap is indirect, from the zone-boundary point k = (0, 0.5, 0) to the zone-boundary point k = (0, 0.5, 0.5). The least direct gap lies at a point near k = (0.01, 0.49, 0.28). Here k is in the reciprocal axes of the conventional cell."]}, "run_times": {"relaxation_and_ground_state": ["The learned potential PET-MAD, first guess at the structure, which DFT may not use (10 atoms): 14 s on 4 vCPUs (AMD EPYC).", "Our DFT code, r²SCAN+rVV10 single point (10 atoms, 48 k-points, spin-polarised): 8 s on 16 vCPUs (AMD EPYC).", "Our DFT code, r²SCAN+rVV10 single point (10 atoms, 40 k-points, spin-polarised): 13 s on 4 vCPUs (AMD EPYC).", "Our DFT code, r²SCAN+rVV10 relaxation, 5 runs (10 atoms): from 12 s (48 k-points, 11 steps) to 20 s (196 k-points, 5 steps) on 16 vCPUs (AMD EPYC), summing to 69 s.", "Our DFT code, r²SCAN+rVV10 single point with band energies, 3 runs (10 atoms, 48 k-points): from 8 s (bands at 58 k-points) to 11 s (bands at 188 k-points) on 16 vCPUs (AMD EPYC), summing to 27 s.", "Our DFT code, r²SCAN+rVV10 single point with band energies (10 atoms, 48 k-points, bands at 30 k-points): 17 s on 4 vCPUs (AMD EPYC).", "Together these used 31 vCPU-minutes."]}}